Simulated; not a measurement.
{"formula": "C10H13CuN3O7", "space_group": "P-1", "property": "effective masses", "method": {"name": "r²SCAN+rVV10 without spin–orbit coupling or phonons, as the bare bands' conductivity masses, averaged over each edge's carriers at 300 K", "program": "The DFT code and BoltzTraP2 26.3.1"}, "notes": ["A carrier's mass is the harmonic mean over directions.", "The distance to the next band is the least at one k-point, among the states within 0.1 eV of the edge.", "A density-of-states mass is that of one band with both spins which would hold as many carriers.", "The moments are held in their order, which a real crystal may have lost at 300 K. Another order, even of nearly the same energy, can halve or double a heavy mass.", "Values are capped at 50 mₑ. A heavier mass is only rough, and the interpolation's noise can make it far too light.", "Coordinates of k are in the reciprocal axes of the conventional cell.", "The remaining notes are on the crystal's structure and ground state.", "r²SCAN binds monovalent Cu in oxides too weakly against divalent Cu and the metal, by about 0.1 eV for each Cu atom in our test against measurement. So it makes Cu₂O unstable against CuO and Cu, though the real one is stable.", "Without a U, the gap in r²SCAN+rVV10 of a compound with moments on an open d shell can be several times too narrow.", "r²SCAN+rVV10 can choose the wrong magnetic order, or give one to a crystal that really has none."], "caution": "Some of these results are doubtful; see the notes after them.", "structure": {"cell": {"a": 6.865, "b": 9.575, "c": 10.082, "alpha": 79.51, "beta": 81.12, "gamma": 72.33}, "sites": [["N", "2i", 0.076, 0.1921, 0.0398], ["N", "2i", 0.0775, 0.2141, 0.8187], ["N", "2i", 0.3035, 0.9462, 0.7873], ["H", "2i", 0.102, 0.1467, 0.1394], ["H", "2i", 0.0978, 0.5588, 0.2134], ["H", "2i", 0.1054, 0.5895, 0.9318], ["H", "2i", 0.179, 0.553, 0.4369], ["H", "2i", 0.2754, 0.5218, 0.6985], ["H", "2i", 0.3105, 0.3857, 0.4632], ["H", "2i", 0.3343, 0.8961, 0.1243], ["H", "2i", 0.3883, 0.3998, 0.171], ["H", "2i", 0.4247, 0.2946, 0.643], ["H", "2i", 0.4412, 0.7973, 0.6538], ["H", "2i", 0.4435, 0.3491, 0.9282], ["H", "2i", 0.4437, 0.8458, 0.4302], ["H", "2i", 0.5156, 0.4754, 0.6756], ["Cu", "2i", 0.1645, 0.1168, 0.6558], ["C", "2i", 0.0093, 0.234, 0.4123], ["C", "2i", 0.0313, 0.653, 0.1413], ["C", "2i", 0.0339, 0.6662, 0.0029], ["C", "2i", 0.1429, 0.1225, 0.9297], ["C", "2i", 0.1536, 0.0776, 0.396], ["C", "2i", 0.2729, 0.9745, 0.9169], ["C", "2i", 0.3623, 0.8703, 0.0215], ["C", "2i", 0.4226, 0.8143, 0.7588], ["C", "2i", 0.4827, 0.295, 0.1422], ["C", "2i", 0.4863, 0.7334, 0.9908], ["O", "2i", 0.0156, 0.733, 0.4675], ["O", "2i", 0.0702, 0.6871, 0.687], ["O", "2i", 0.1825, 0.0308, 0.2863], ["O", "2i", 0.2344, 0.0036, 0.5029], ["O", "2i", 0.2727, 0.471, 0.3932], ["O", "2i", 0.3973, 0.4387, 0.718], ["O", "2i", 0.4203, 0.2236, 0.583]], "relaxed_in": "r²SCAN+rVV10", "starting_structure": "a measured one from the Crystallography Open Database"}, "values": {"electron_mass_mₑ": "over 50", "electron_masses_by_direction_mₑ": {"at 10° from the normal to the ab plane": "over 50", "at 13° from the normal to the bc plane": "over 50", "at 8° from b": "over 50"}, "electron_density_of_states_mass_mₑ": 21, "effective_density_of_conduction_states_at_300_K_per_cm3": 2.4e+21, "conduction_bottom_at": "zone-boundary point k = (0.5, 0.5, 0)", "distance_to_the_next_conduction_band_of_its_spin_eV": 0.0, "distance_to_the_conduction_bottom_of_the_other_spin_eV": 0.89, "hole_mass_mₑ": "over 50", "hole_masses_by_direction_mₑ": {"at 9° from c": "over 50", "at 6° from [1−10]": "over 50", "at 20° from [110]": "over 50"}, "hole_density_of_states_mass_mₑ": 19, "effective_density_of_valence_states_at_300_K_per_cm3": 2e+21, "valence_top_at": "zone-boundary point k = (0.5, 0, 0)", "distance_to_the_next_valence_band_of_its_spin_eV": 0.0, "distance_to_the_valence_top_of_the_other_spin_eV": 0.12}, "ground_state": {"method": "r²SCAN+rVV10", "program": "dft", "energy_above_hull_meV_per_atom": 161, "magnetic_order": "ferromagnetic", "kind_of_order_is_decided_in_this_method": false}, "notes_on_the_results": {"notes": ["Electrons, whose edge lies at the zone-boundary point k = (0.5, 0.5, 0): 480 mₑ at 10° from the normal to the ab plane, 1800 at 13° from the normal to the bc plane and 3700 at 8° from b, with a harmonic mean of 1000. Their density-of-states mass, that of one band with both spins which would hold as many carriers as all their valleys do, is 21.0 mₑ. At the edge's own wavevector, the next band of its spin lies 0.01 eV higher. Among the states within 0.1 eV of the edge, that vertical distance falls to zero. The other spin's edge lies about 0.89 eV higher.", "Holes, whose edge lies at the zone-boundary point k = (0.5, 0, 0): 160 mₑ at 9° from c, 270 at 6° from [1−10] and 1000 at 20° from [110], with a harmonic mean of 270. Their density-of-states mass, that of one band with both spins which would hold as many carriers as all their valleys do, is 18.6 mₑ. At the edge's own wavevector, the next band of its spin lies 0.02 eV lower. Among the states within 0.1 eV of the edge, that vertical distance falls to zero. The other spin's edge lies about 0.12 eV lower.", "HSE06 puts the conduction bottom at Γ, so the electrons' masses may differ from these.", "HSE06 puts the valence top at zone-boundary point k = (0, 0.5, 0), so the holes' masses may differ from these.", "The gap of these bands, 1.95 eV, is well under HSE06's, 3.65, but HSE06 can overstate the gaps of such compounds, so either may be the nearer.", "The remaining notes are on the crystal's structure and ground state.", "Its volume ends 6% smaller than in the measured structure from which it began. The calculation leaves out thermal and zero-point expansion.", "The magnetic order is undecided, since the lowest states are too close to rank with confidence."], "on_the_method": {"known_error": "We have no test on magnets or on crystals of molecules or on bands as narrow as its electrons' and holes', whose masses depend strongly on the functional, and whose real carriers often hop as small polarons."}}, "run_times": {"this_property": ["r²SCAN+rVV10 single point with band energies, 5 runs (68 atoms, 72 k-points, spin-polarised): from 60 s (bands at 2 k-points) to 3.8 min (bands at 320 k-points) on 16 vCPUs (Intel Xeon), summing to 12 min.", "BoltzTraP2, band interpolation and Boltzmann transport (68 atoms, 10 bands, 135 irreducible k-points): 6 s on 4 vCPUs (Intel Xeon).", "Together these used 3.1 vCPU-hours."]}}